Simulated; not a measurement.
{"material": "HfP", "space_group": "P6_3/mmc (194)", "method": "Plane-wave PAW DFT in our DFT code, on a perfect, fully ordered crystal, which may really be disordered, or stable only at another pressure or temperature. The main method, r²SCAN, relaxed it at 0 K within its space group, and searched its primitive cell for a lower electronic or magnetic state. Its Fermi surface is in r²SCAN, PBEsol, LAK (the meta-GGA of Lebeda, Aschebrock and Kümmel), HSE06 and r²SCAN with spin–orbit coupling, all from that structure and any moments, with no further search. Spin–orbit coupling is left out unless it's named. The interpolated bands were cut into sheets at a row of energies, for a thermal mean at 295 K, and Chambers's formula was summed over the electrons' semiclassical orbits on them, without magnetic breakdown. Except in any section on phonons, the scattering isn't calculated. Every state is assumed to have either the same mean free path λ or the same relaxation time, whose size then cancels from the weak-field Hall coefficient. In r²SCAN with spin–orbit coupling the sheets are the program's coarser ones, since the run with the usual ones failed. The Hall tensors for assumed scattering in r²SCAN with spin–orbit coupling, at 295 K, and any bands' parts of them, come instead from further runs, in which our own code summed the weak-field limit of Chambers's formula over the sheets' triangles, with no orbits. Those sheets were cut at the usual accuracy, though in r²SCAN with spin–orbit coupling without the program's optional refinement.", "definitions": "The Hall tensor R is that of E = (R B) × J, and is negative for electrons. Its mean is a third of its trace. The Hall density is 1/|eR|, from that mean, and counts the carriers only for a single round pocket. ρλ is the resistivity times an equal path, and its mean is that of the mean conductivity. The Hall mobility is the size of the mean R over the mean resistivity, so in an anisotropic metal it mixes directions. It's left out where the anisotropy is extreme, or puts it above the mobility for every choice of axes. The ballistic conductance is per area of the named plane. x lies along a, y in the plane of a and b, and z at right angles to both.", "tests": "Our tests, as shares of a Hall tensor's largest component (or of 0.5e-10 m³/C, if that is more), for assumed scattering: in the main method, finer meshes and sheets moved about 4,000 metals' tensors at 0 K by a median 0.3%, about one in 100 by over 10%, and the worst by 56%. Our own sum over the triangles stands in for the orbits where the usual sheets failed, where ρλ differs over tenfold between directions, or where the tensors at 0 and 295 K lie very far apart. In PBEsol, VASP with BoltzTraP2 repeated 131 cells of up to 8 atoms within a median 2.5% for equal paths and 5% for equal times, though a tenth were over about 20% off, and the worst 73%. The finer settings moved the mean transverse magnetoresistance at 100 T nm by a median 0.3% of itself and up to 20%, where it's over 0.001%. HSE06's k-mesh is twice as coarse as the others', and neither it nor the phonons' meshes were tested.", "lab_check": "Our Hall coefficients missed their lab check, which was fixed beforehand for equal paths. In 15 nonmagnetic compounds at room temperature, two of them silicides and none an aluminide, the main method's differed from the measured ones by a median 59%, with one sign wrong, and 5 of 14 elements' signs were wrong too. For equal times the compounds' differed by 57%, with no sign wrong. With the phonons' own scattering they differed by 39%, with no sign wrong, in the 14 that gave a value. Most of the measurements are of films or were read off figures, and three doubtful ones were left out. Other studies of three of our worst misses, which we looked for only afterwards, differ from those used by up to tenfold and lie nearer to ours, so these figures may overstate our errors up to twofold.", "series": ["The Hf–P system: Hall coefficients", "Crystals in P6_3/mmc with 2+2 P and 4 X in the primitive cell: Hall coefficients"], "with_the_phonons'_scattering": {"method": "The linearised Boltzmann equation was solved at 295 K, at each functional's own 0 K lattice and without spin–orbit coupling, with harmonic phonons and their couplings from density-functional perturbation theory. It leaves out thermal expansion, anharmonicity, defects and all other scattering. The mean free path is ρλ over the resistivity, averaged over three axes.", "by_method": {"r²SCAN": {"Hall_coefficient_1e-10_m3_C": {"field along a": -17.6, "field along c": -7.25, "mean": -14.1}, "resistivity_uohm_cm": {"along a": 23.6, "along c": 41.3, "mean": 27.5}, "mean_free_path_nm": 9.17, "Hall_mobility_cm2_V_s": 51.0, "cell_lengths_A": [3.665, 3.665, 12.353]}}, "the_resistivity's_lab_check": "This method missed its lab check. At room temperature the main method differed from the measured phonon-limited resistivities of 10 compounds by a factor of 1.6 on average (7 too low). Studies of one compound can differ by 70%. It differed from 16 less certain values, most of which include defects' resistance, by a factor of 1.9 on average (15 too low)."}, "Hall_coefficient_at_295_K_for_assumed_scattering_1e-10_m3_C": {"r²SCAN": {"equal_mean_free_paths": {"field along a": -12.7, "field along c": -5.23, "mean": -10.2}, "equal_relaxation_times": {"field along a": -18.1, "field along c": -6.39, "mean": -14.2}}, "PBEsol": {"equal_mean_free_paths": {"field along a": -12.0, "field along c": -7.27, "mean": -10.4}, "equal_relaxation_times": {"field along a": -19.2, "field along c": -8.48, "mean": -15.6}}, "LAK": {"equal_mean_free_paths": {"field along a": -13.9, "field along c": -5.3, "mean": -11.0}, "equal_relaxation_times": {"field along a": -17.9, "field along c": -5.92, "mean": -13.9}}, "HSE06": {"equal_mean_free_paths": {"field along a": -14.9, "field along c": -6.79, "mean": -12.2}, "equal_relaxation_times": {"field along a": -20.1, "field along c": -7.81, "mean": -16.0}}, "r²SCAN with spin–orbit coupling": {"equal_mean_free_paths": {"field along a": -17.4, "field along c": -6.95, "mean": -13.9}, "equal_relaxation_times": {"field along a": -18.0, "field along c": -4.61, "mean": -13.5}}}, "its_mean_for_equal_paths": {"sign": "All 5 methods with a value have it negative, though they share that assumption.", "range_across_methods_1e-10_m3_C": 3.7, "as_percent_of_their_mean_size": 32.0}, "from_that_mean": {"r²SCAN": {"sign": "as of electrons", "Hall_density_1e22_per_cm3": 0.613, "Hall_density_per_atom": 0.11, "Hall_mobility_for_each_nm_of_path_cm2_V_s": 4.02}, "PBEsol": {"sign": "as of electrons", "Hall_density_1e22_per_cm3": 0.601, "Hall_density_per_atom": 0.108, "Hall_mobility_for_each_nm_of_path_cm2_V_s": 3.92}, "LAK": {"sign": "as of electrons", "Hall_density_1e22_per_cm3": 0.565, "Hall_density_per_atom": 0.101, "Hall_mobility_for_each_nm_of_path_cm2_V_s": 4.36}, "HSE06": {"sign": "as of electrons", "Hall_density_1e22_per_cm3": 0.511, "Hall_density_per_atom": 0.0917, "Hall_mobility_for_each_nm_of_path_cm2_V_s": 4.63}, "r²SCAN with spin–orbit coupling": {"sign": "as of electrons", "Hall_density_1e22_per_cm3": 0.449, "Hall_density_per_atom": 0.0807, "Hall_mobility_for_each_nm_of_path_cm2_V_s": 4.75}}, "by_band_in_r²SCAN_for_equal_paths": {"about": "The bands near the Fermi level, upwards in energy, but for those with next to no part. Two that a screw axis sticks together on a face of the zone count as one.", "bands": [{"percent_of_the_conductivity": 39.7, "part_of_the_mean_Hall_coefficient_1e-10_m3_C": 8.57}, {"percent_of_the_conductivity": 58.6, "part_of_the_mean_Hall_coefficient_1e-10_m3_C": -17.4}, {"percent_of_the_conductivity": 1.7, "part_of_the_mean_Hall_coefficient_1e-10_m3_C": -1.31}]}, "magnetoresistance": {"about": "The rise of the resistivity in a field, in % and to no finer than 0.001, for equal paths. It depends only on the field times the path. A mean is over fields and currents along x, y and z. These values have no lab check.", "transverse_mean": {"r²SCAN": {"100 T nm": 4.1, "1000 T nm": 100.0}, "PBEsol": {"100 T nm": 4.2, "1000 T nm": 110.0}, "LAK": {"100 T nm": 4.3, "1000 T nm": 110.0}, "HSE06": {"100 T nm": 4.6, "1000 T nm": 120.0}, "r²SCAN with spin–orbit coupling": {"100 T nm": 3.5, "1000 T nm": 110.0}}, "longitudinal_mean": {"r²SCAN": {"100 T nm": 2.3, "1000 T nm": 37.0}, "PBEsol": {"100 T nm": 2.4, "1000 T nm": 39.0}, "LAK": {"100 T nm": 2.4, "1000 T nm": 37.0}, "HSE06": {"100 T nm": 2.6, "1000 T nm": 41.0}, "r²SCAN with spin–orbit coupling": {"100 T nm": 1.6, "1000 T nm": 29.0}}, "in_r²SCAN_at_100_T_nm": {"field along x": {"current along x": 2.3, "current along y": 4.4, "current along z": 4.6}, "field along y": {"current along x": 4.5, "current along y": 2.1, "current along z": 4.6}, "field along z": {"current along x": 3.3, "current along y": 3.3, "current along z": 2.4}}}, "Fermi_surface": {"r²SCAN": {"rho_lambda_1e-16_ohm_m2": {"along a": 21.7, "along c": 37.6, "mean": 25.3}, "mean_speed_1e5_m_s": 5.8, "ballistic_conductance_1e15_S_m2": {"(0001)": 0.23, "(10-10)": 0.322, "(11-20)": 0.328, "(10-11)": 0.317}}, "PBEsol": {"rho_lambda_1e-16_ohm_m2": {"along a": 23.0, "along c": 38.3, "mean": 26.5}, "mean_speed_1e5_m_s": 5.55, "ballistic_conductance_1e15_S_m2": {"(0001)": 0.223, "(10-10)": 0.306, "(11-20)": 0.311, "(10-11)": 0.301}}, "LAK": {"rho_lambda_1e-16_ohm_m2": {"along a": 21.5, "along c": 39.1, "mean": 25.3}, "mean_speed_1e5_m_s": 5.93, "ballistic_conductance_1e15_S_m2": {"(0001)": 0.224, "(10-10)": 0.324, "(11-20)": 0.33, "(10-11)": 0.319}}, "HSE06": {"rho_lambda_1e-16_ohm_m2": {"along a": 22.9, "along c": 38.1, "mean": 26.4}, "mean_speed_1e5_m_s": 6.55, "ballistic_conductance_1e15_S_m2": {"(0001)": 0.224, "(10-10)": 0.308, "(11-20)": 0.313, "(10-11)": 0.303}}, "r²SCAN with spin–orbit coupling": {"rho_lambda_1e-16_ohm_m2": {"along a": 25.4, "along c": 41.4, "mean": 29.2}, "mean_speed_1e5_m_s": 5.47, "ballistic_conductance_1e15_S_m2": {"(0001)": 0.196, "(10-10)": 0.273, "(11-20)": 0.281, "(10-11)": 0.271}}}, "at_0_K": {"Hall_coefficient_1e-10_m3_C": {"r²SCAN": {"equal_mean_free_paths": {"field along a": -13.2, "field along c": -5.21, "mean": -10.5}, "equal_relaxation_times": {"field along a": -18.9, "field along c": -6.39, "mean": -14.8}}}, "largest_change_of_a_component_with_finer_meshes_and_sheets_in_r²SCAN": {"equal_mean_free_paths": {"1e-10_m3_C": 0.016, "percent_of_the_largest_component": 0.1}, "equal_relaxation_times": {"1e-10_m3_C": 0.007, "percent_of_the_largest_component": 0.0}}}, "copper_calculated_likewise": {"Hall_coefficient_at_295_K_1e-10_m3_C": {"with_the_phonons'_scattering": {"r²SCAN": -0.399, "PBEsol": -0.389, "RPBE": -0.477}, "equal_mean_free_paths": {"r²SCAN": -0.357, "PBEsol": -0.358, "LAK": -0.35, "HSE06": -0.375}, "equal_relaxation_times": {"r²SCAN": -0.452, "PBEsol": -0.453, "LAK": -0.444, "HSE06": -0.472}}, "transverse_magnetoresistance_at_100_T_nm_percent": {"r²SCAN": 0.027, "PBEsol": 0.027, "LAK": 0.027, "HSE06": 0.028}}, "structure_in_r²SCAN": {"conventional_cell": {"lengths_A": [3.6647, 3.6647, 12.3529], "angles_deg": [90.0, 90.0, 120.0]}, "primitive_vectors_A": [[3.6647, 0.0, 0.0], [-1.8323, 3.1737, 0.0], [0.0, 0.0, 12.3529]], "fractional_sites": [["Hf", 0.3333, 0.6667, 0.6162], ["Hf", 0.6667, 0.3333, 0.1162], ["Hf", 0.6667, 0.3333, 0.3838], ["Hf", 0.3333, 0.6667, 0.8838], ["P", 0.0, 0.0, 0.0], ["P", 0.0, 0.0, 0.5], ["P", 0.3333, 0.6667, 0.25], ["P", 0.6667, 0.3333, 0.75]]}, "run_times": ["r²SCAN relaxation of the crystal, with a search for lower electronic states, in our DFT code (8 atoms): 75 s on 32 vCPUs (Intel Xeon).", "r²SCAN Fermi sheets at 295 K, with their orbits in a magnetic field, in our DFT code (8 atoms): 238 s on 16 vCPUs (AMD EPYC).", "r²SCAN Fermi sheets at 0 K, with their orbits in a magnetic field, in our DFT code, 2 runs (8 atoms): 20 to 36 s each on 16 vCPUs (AMD EPYC).", "PBEsol Fermi sheets at 295 K, with their orbits in a magnetic field, in our DFT code (8 atoms): 157 s on 16 vCPUs (AMD EPYC).", "LAK Fermi sheets at 295 K, with their orbits in a magnetic field, in our DFT code (8 atoms): 516 s on 16 vCPUs (Intel Xeon).", "HSE06 Fermi sheets at 295 K, with their orbits in a magnetic field, in our DFT code (8 atoms): 476 s on 16 vCPUs (Intel Xeon).", "r²SCAN with spin–orbit coupling Fermi sheets at 295 K, with their orbits in a magnetic field, in our DFT code, in which at least one calculation stopped for want of memory: 124 s on 16 vCPUs (AMD EPYC 9755).", "r²SCAN with spin–orbit coupling Fermi sheets at 295 K, with their orbits in a magnetic field, in our DFT code (8 atoms): 44 s on 16 vCPUs (AMD EPYC).", "r²SCAN phonons and their Hall coefficient, in our DFT code (8 atoms): 3,164 s on 32 vCPUs (Intel Xeon).", "r²SCAN with spin–orbit coupling Fermi sheets at 295 K, for the sum over their triangles, in our DFT code (8 atoms): 202 s on 16 vCPUs (AMD EPYC)."]}